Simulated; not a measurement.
{"title": "The resistivity that dilute Ar adds to CuAl2", "method": "Plane-wave PAW DFT in our DFT code, at 570 eV with a Fermi–Dirac smearing of 0.1 eV. In a small cell of 96 sites, r²SCAN relaxed each defect from one or more shaken starts with no symmetry, and the lowest end was searched for lower electronic and magnetic states in each functional but LAK, which is run without spin, and only where r²SCAN finds no moment. A moment that gains under 0.01 eV is dropped. That form, and up to two within 0.2 eV of it, were then relaxed with their symmetry held in a large cell of 192 sites at the crystal's own lattice, which chose between them. The resistivity is that of a lone defect in the infinite metal, to all orders in the large cell's self-consistent potential (on 3×3×3 k-points), and is averaged over its equivalent sites and orientations. One at.% is one defect for each 100 of the crystal's atoms. At the Cu site, a separate search in that small cell began with the guest in holes beside the empty site, or in the place of an unlike neighbour that had moved onto it. A few of its lowest new ends were further starts, and were ranked in the large cell too. One is taken if it's lower by about 0.02 eV or more. At the Cu site, a lower form of another sort, with the guest well off that site or a host atom off its own, is given separately, as a pair. Its gain is from the final runs, while the energies of the next lowest ends are the relaxations', so the two can differ. PBEsol, RPBE and LAK take the same structure, scaled to their own volume of the crystal. It's the cold, dilute limit, with no phonons, clusters or Kondo effect, and with no spin–orbit coupling unless that is named.", "our tests": "In our r²SCAN tests on about ten symmetric defects in six good metals, a denser mesh or a smearing of 0.04 eV changed the resistivity by at most 2%, and a cell of half the size by at most 4% (or 5% for one very weak scatterer). On 28 impurities' places, about twice as many fresh starts of the same kinds found nothing lower by more than about 0.01 eV, but other kinds of start often did. The functionals' spread is no bound on the error. Where H, B, C, N, O, F, P, S, Cl or Ar stands for a host atom, it was also searched from farther off that site. That found a lower form or pair at about one site in five, as their records say. Other guests had that search only in a few roomy hosts. About 600 of the searched sites also had a wider search in VASP, which led to a still lower form or pair at about 4% of them, so some of the rest probably have one too.", "lab check": "This method passed its lab check on elemental metals. The main method differed from the measured residual resistivities of 67 solutes and vacancies, in 12 elemental metals, by 30% on average, where our limit for passing is 35%. The 6 vacancies were off by a factor of 1.6 on average (5 too high), and the 12 solutes in cobalt by a factor of 1.6 on average (11 too low). The worst was a magnetic solute, too low by a factor of 4.9 in r²SCAN, but within a quarter in three other functionals. The main method differed from 6 less certain values, among them Ru's only two, by a factor of 2.3 on average. We found no measurement for Rh, Ir or a compound.", "host": {"formula": "CuAl2", "structure": "θ phase", "space group": "I4/mcm (140)", "a, b and c in r²SCAN, Å": [6.001, 6.001, 4.8]}, "defects": [{"defect": "Ar bound to a vacancy on the Cu site", "the added resistivity in the dilute limit, in µΩ·cm per at.%, as a mean over directions": {"r²SCAN": 14.1, "PBEsol": 12.8, "RPBE": 12.1, "LAK": 14.5}, "the methods' range, as % of their mean": 18, "that resistivity along each axis, in r²SCAN": {"a": 14.8, "c": 12.7}, "that resistivity from the small cell, in r²SCAN": {"relaxed": 13.9, "with the host's atoms left on their sites": 11.3}, "the relaxed defect, in r²SCAN": {"nearest atoms' distances from it, Å (and those of their sites in the perfect crystal)": ["1 Al at 2.45 (1.76)", "1 Al at 2.64 (2.15)", "1 Cu at 2.65 (2.52)", "1 Al at 2.66 (2.13)", "1 Cu at 2.71 (2.62)", "1 Al at 2.96 (2.75)", "1 Al at 2.97 (2.64)"], "largest move of a host atom, Å": 0.73, "distance from the site's middle, Å": 0.93, "swelling of the crystal at a fixed number of sites, Å³, from the stress": 26.8}, "search": {"starts": 2, "of which ended in this form": 2}, "doubts": ["Some of these results are doubtful; see the notes after them."], "notes_on_the_results": {"doubts": ["A host atom has moved 0.73 Å from its site, so the name says only how the defect began, and the method is less reliable for it.", "In r²SCAN it's only metastable, since the same atoms are 1.60 eV lower as a pair: Ar on one of Al's sites, near Al on the Cu site."]}}, {"defect": "Ar on the Al site", "the added resistivity in the dilute limit, in µΩ·cm per at.%, as a mean over directions": {"r²SCAN": 13.4, "PBEsol": 12.3, "RPBE": 11.6, "LAK": 13.8}, "the methods' range, as % of their mean": 17, "that resistivity along each axis, in r²SCAN": {"a": 14.4, "c": 11.4}, "that resistivity from the small cell, in r²SCAN": {"relaxed": 13.2, "with the host's atoms left on their sites": 11.0}, "the relaxed defect, in r²SCAN": {"nearest atoms' distances from it, Å (and those of their sites in the perfect crystal)": ["1 Al at 2.84 (2.30)", "4 Cu at 2.84 (2.71)", "4 Al at 3.06 (2.91)", "2 Al at 3.15 (3.04)", "2 Al at 3.22 (3.09)"], "largest move of a host atom, Å": 0.55, "distance from the site's middle, Å": 0.4, "swelling of the crystal at a fixed number of sites, Å³, from the stress": 18.1}, "search": {"starts": 2, "of which ended in this form": 2}}], "lower pairs": [{"defect": "Ar on one of Al's sites, near Al on the Cu site", "the added resistivity in the dilute limit, in µΩ·cm per at.%, as a mean over directions": {"r²SCAN": 13.3, "PBEsol": 12.3, "RPBE": 11.7, "LAK": 13.7}, "the methods' range, as % of their mean": 16, "its energy less that of Ar bound to a vacancy on the Cu site, which has the same atoms, eV": {"r²SCAN": -1.6, "PBEsol": -1.41, "RPBE": -1.43}, "that resistivity along each axis, in r²SCAN": {"a": 14.3, "c": 11.3}, "that resistivity from the small cell, in r²SCAN": {"relaxed": 13.1}, "the relaxed defect, in r²SCAN": {"nearest atoms' distances from it, Å (and those of their sites in the perfect crystal)": ["1 Al at 2.81 (2.25)", "1 Cu at 2.81 (2.68)", "1 Al at 2.83 (0.46)", "1 Cu at 2.84 (2.69)", "1 Cu at 2.93 (2.76)", "1 Al at 3.01 (2.86)", "1 Al at 3.04 (2.88)", "1 Al at 3.05 (2.91)", "1 Al at 3.10 (2.94)", "1 Al at 3.10 (2.98)", "1 Al at 3.22 (3.08)", "1 Al at 3.23 (3.11)", "1 Al at 3.34 (3.14)"], "largest move of a host atom, Å": 2.61, "distance from the site's middle, Å": 2.78, "its distance from the nearest site, which is Al's, Å": 0.46, "host atoms that moved over 1 Å": ["Al by 2.61 Å, to 0.07 Å from the nearest site, which is Cu's"], "swelling of the crystal at a fixed number of sites, Å³, from the stress": 25.7}, "search": {"starts": 3, "of which ended in this form": 1, "next lowest ends, in r²SCAN": [{"eV higher, in the large cell": 1.6, "nearest atoms": {"Al": 5, "Cu": 2}, "shortest distance, Å": 2.45}]}}], "where it sits": {"about": "Each place's energy over the lowest one's, in eV, with any host atom that it replaces returned to the crystal. Vibrations are left out, and this doesn't say how much dissolves. Those of the lower pairs that have a displaced host atom are left out of all this, and can be the lowest near a bound. The energies depend on the host's chemical potentials, and are given at the two outer bounds, where one of its own point defects costs nothing. A compound that forms a second phase first can stop an eV or more short of either. A functional is left out if those defects lack it, or if in it they would form by themselves. A place that is lowest at both bounds is lowest at any composition, and otherwise these don't settle it.", "at the bound that is rich in Cu": {"bound to a vacancy on the Cu site": {"r²SCAN": 2.73, "PBEsol": 2.53, "RPBE": 2.4}, "on the Al site": {"r²SCAN": 0.0, "PBEsol": 0.0, "RPBE": 0.0}}, "at the bound that is rich in Al": {"bound to a vacancy on the Cu site": {"r²SCAN": 1.4, "PBEsol": 1.2, "RPBE": 1.26}, "on the Al site": {"r²SCAN": 0.0, "PBEsol": 0.0, "RPBE": 0.0}}, "halfway between those": {"bound to a vacancy on the Cu site": {"r²SCAN": 2.07, "PBEsol": 1.86, "RPBE": 1.83}, "on the Al site": {"r²SCAN": 0.0, "PBEsol": 0.0, "RPBE": 0.0}}}, "series": ["The resistivity of Ar in place of an atom in conductors for wiring", "The resistivity of foreign atoms on the Cu site of CuAl2", "The resistivity of foreign atoms on the Al site of CuAl2", "The resistivity of Ar paired with a vacancy or a displaced atom in conductors for wiring"], "structures, in r²SCAN": {"crystal": {"primitive vectors, Å": [[0.0, 0.0, -4.8004], [3.0007, -3.0007, -2.4002], [-3.0007, -3.0007, 2.4002]], "atoms, Å": ["Cu 0 0 -1.2001", "Cu 0 0 -3.6003", "Al 0.9557 -2.045 -2.4002", "Al -0.9557 -3.9564 -2.4002", "Al -0.9557 -2.045 0", "Al 0.9557 -3.9564 -4.8004"], "supercell, in primitive vectors": [[4, -2, 2], [2, -2, -2], [0, 2, -2]]}, "Ar bound to a vacancy on the Cu site": {"place in the crystal, Å": [0.0, 0.0, -1.2], "nearest atoms, from there": ["Ar 0.332 0.864 0.055", "Cu 0.001 -0.021 -2.489", "Cu -0.044 -0.067 2.507", "Al -0.981 -2.014 1.216", "Al -1.993 -1.041 -1.255", "Al 0.962 -2.053 -1.236", "Al 2.089 -1.118 1.374", "Al -2.292 0.843 1.438", "Al 2.411 0.862 -1.61", "Al -1.028 2.383 -1.621", "Al 0.948 2.595 1.683", "Al 3.89 0.906 1.175", "Cu -2.963 2.932 -0.048", "Al -3.896 0.908 -1.225", "Cu 2.989 2.993 0.021", "Al 0.943 -3.949 1.23", "Al -0.961 -3.956 -1.204", "Al 2.048 0.919 3.611", "Cu -3.003 -3.027 -0.008", "Cu 2.993 -3.041 0.03", "Al -0.912 2.061 3.624", "Al 0.906 2.076 -3.632", "Al -0.955 -2.057 -3.654", "Al 2.061 -0.955 -3.653", "Al -2.071 0.917 -3.668", "Al 0.991 4.035 -1.148", "Al -2.08 -0.965 3.657"]}, "Ar on the Al site": {"place in the crystal, Å": [0.956, -2.045, -2.4], "nearest atoms, from there": ["Ar -0.286 -0.286 0", "Cu -1.018 2.165 1.23", "Cu -1.018 2.165 -1.23", "Cu 2.165 -1.018 -1.23", "Cu 2.165 -1.018 1.23", "Al 1.161 1.161 2.482", "Al 1.161 1.161 -2.482", "Al 3.011 1.063 0", "Al 1.063 3.011 0", "Al -1.961 0.017 2.537", "Al 0.017 -1.961 -2.537", "Al -1.961 0.017 -2.537", "Al 0.017 -1.961 2.537", "Al -2.297 -2.297 0", "Al 1.17 -3.079 0", "Al -3.079 1.17 0", "Cu -0.934 -3.932 1.216", "Cu -0.934 -3.932 -1.216", "Cu -3.932 -0.934 1.216", "Cu -3.932 -0.934 -1.216", "Cu -0.95 2.052 -3.604", "Cu 2.052 -0.95 -3.604", "Cu -0.95 2.052 3.604", "Cu 2.052 -0.95 3.604", "Al 4.141 -1.943 0", "Al -1.943 4.141 0"]}, "Ar on one of Al's sites, near Al on the Cu site": {"place of the site that lost its atom, Å": [0.0, 0.0, -1.2], "nearest atoms, from there": ["Al -0.05 -0.044 -0.005", "Cu -0.006 0.007 2.367", "Cu -0.162 -0.077 -2.412", "Al -0.97 2.113 -1.261", "Al -1.021 -2.149 1.246", "Al -2.17 0.966 1.261", "Al 0.924 -2.191 -1.273", "Al -2.204 -1.031 -1.233", "Al 2.138 -1.004 1.379", "Al 0.916 2.217 1.338", "Ar 2.407 0.671 -1.216", "Cu 2.99 -2.991 0.017", "Cu -3.004 2.998 -0.004", "Al -0.961 2.048 3.6", "Al -2.051 -0.962 3.602", "Al 0.963 -3.969 1.21", "Al -3.987 0.971 -1.2", "Al 0.933 -2.061 3.631", "Al 1.003 3.985 -1.19", "Al 2.051 0.957 3.637", "Al -3.997 -0.994 1.196", "Al -0.983 -2.098 -3.624", "Al -2.103 0.947 -3.631", "Al -1.011 -4.012 -1.2", "Cu -3.047 -3.048 0.003", "Al -1.023 4.019 1.215", "Al 0.877 2.107 -3.672", "Al 4.029 0.997 1.339", "Al 2.026 -1.006 -3.737", "Cu 3.072 3.131 0.043", "Al 4.357 -1.358 -1.196", "Cu 3.064 3.127 -2.424", "Al 4.008 0.97 -3.745", "Al 5.139 2.132 -1.196"]}}, "run_times": ["r²SCAN relaxation of the perfect crystal in our DFT code (6 atoms): 16 s on 8 vCPUs (AMD EPYC).", "r²SCAN relaxations from several starts, without symmetry, in our DFT code, 3 runs (96 atoms): 506 to 656 s each on 16 vCPUs (AMD EPYC, AMD EPYC 9R45, Intel Xeon).", "r²SCAN search for lower electronic states in our DFT code, 3 runs (96 atoms): 393 to 796 s each on 16 vCPUs (AMD EPYC, AMD EPYC 9755, Intel Xeon 6975P-C).", "PBEsol stresses of the perfect crystal, for its volume, in our DFT code (6 atoms): 25 s on 8 vCPUs (AMD EPYC).", "PBEsol search for lower electronic states in our DFT code, 3 runs (96 atoms): 126 to 359 s each on 16 vCPUs (AMD EPYC, AMD EPYC 9R45, Intel Xeon 6975P-C).", "RPBE stresses of the perfect crystal, for its volume, in our DFT code (6 atoms): 25 s on 8 vCPUs (AMD EPYC).", "RPBE search for lower electronic states in our DFT code, 3 runs (96 atoms): 229 to 363 s each on 16 vCPUs (AMD EPYC, Intel Xeon 6975P-C).", "r²SCAN relaxation in our DFT code, 3 runs (192 atoms): 213 to 877 s each on 16 vCPUs (AMD EPYC, Intel Xeon 6975P-C).", "r²SCAN residual resistivity in our DFT code, 8 runs (96 to 192 atoms): 140 to 1,503 s each on 16 vCPUs (AMD EPYC, AMD EPYC 9755, Intel Xeon).", "PBEsol residual resistivity in our DFT code, 3 runs (192 atoms): 531 to 675 s each on 16 vCPUs (Intel Xeon, Intel Xeon Platinum 8488C).", "RPBE residual resistivity in our DFT code, 3 runs (192 atoms): 475 to 692 s each on 16 vCPUs (Intel Xeon, Intel Xeon 6975P-C, Intel Xeon Platinum 8488C).", "LAK stresses of the perfect crystal, for its volume, in our DFT code (6 atoms): 29 s on 8 vCPUs (AMD EPYC).", "LAK residual resistivity in our DFT code, 3 runs (192 atoms): 402 to 962 s each on 16 vCPUs (AMD EPYC, AMD EPYC 9755, Intel Xeon 6975P-C).", "r²SCAN single point on the perfect supercell in our DFT code, 2 runs (96 to 192 atoms): 13 to 20 s each on 16 vCPUs (AMD EPYC).", "PBEsol single point on the perfect supercell in our DFT code (192 atoms): 22 s on 16 vCPUs (AMD EPYC).", "RPBE single point on the perfect supercell in our DFT code (192 atoms): 16 s on 16 vCPUs (AMD EPYC).", "r²SCAN stresses of the perfect crystal, for its volume, in our DFT code (6 atoms): 40 s on 8 vCPUs (AMD EPYC)."]}